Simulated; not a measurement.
{"formula": "Ba3Au2", "space_group": "P-3m1", "property": "Mössbauer parameters", "of": {"nucleus": "197Au"}, "method": {"name": "r²SCAN", "program": "dft", "known_error": "Those of linear gold(I) were 11 to 38% too small, and those of square-planar gold(III) up to 1.9 mm/s off, most of all where the measured one is near zero."}, "notes": ["Spin–orbit coupling is left out, which can move the gradients at and beside Au. In our tests it moved some heavy elements' by next to nothing, and Bi's in Bi₂Se₃ by over half.", "The line was fitted to shifts from −1.47 to +2.45 mm/s, so one outside that range may be further off."], "caution": "The crystal's structure or ground state is in some doubt; see the notes after the results.", "structure": {"cell": {"a": 5.618, "c": 6.914}, "sites": [["Ba", "1a", 0, 0, 0], ["Ba", "2d", "1/3", "2/3", 0.3244], ["Au", "2d", "1/3", "2/3", 0.8171]], "relaxed_in": "r²SCAN", "starting_structure": "a calculated one from the Alexandria database"}, "values": {"sites": {"Au": {"isomer_shift_mm_per_s": null, "quadrupole_splitting_mm_per_s": -0.1, "Vzz_1e21_V_per_m2": -0.97, "asymmetry": 0, "Vzz_axis": "along c (towards a neighbouring Ba)"}}}, "ground_state": {"method": "r²SCAN", "program": "dft", "energy_above_hull_meV_per_atom": 13, "magnetic_order": "none"}, "notes_on_the_results": {"notes": ["The parameters are for atoms at rest. Velocities are for the γ ray of 77.3 keV. The splitting has the sign of eQVzz, for the ground level's tabulated quadrupole moment Q of +547 mb (Stone, IAEA, INDC(NDS)-0833, 2021).", "At Au the isomer shift comes out as +7.34 mm/s.", "At Au, a coarser mesh of k-points changes the quadrupole splitting by 0.01 mm/s.", "By Löwdin's projections in the DFT code, Au's d orbitals hold 9.70 electrons, and dxy + dx²−y² − (dxz + dyz)/2 − dz² is 0.00, with z along the axis of Vzz. These counts move charge from anions to cations, so they compare only between sites with like neighbours, and to about 0.03 electron. A positive imbalance makes Vzz more positive, but uneven p orbitals, which aren't counted, often outweigh it.", "The isomer shift is against a source in Pt, from the density at the nucleus by a straight line that is fitted to the measured shifts of 12 sites. It misses those by nearly a fifth of their range, so the shift isn't given as a value.", "The remaining notes are on the crystal's structure and ground state.", "The crystal lies 13 meV per atom above another structure of this formula, one from the Materials Project in space group R-3."]}, "run_times": {"this_property": ["r²SCAN single point with electric field gradients (5 atoms, 2,304 k-points): 43 s on 4 vCPUs (Intel Xeon).", "r²SCAN single point with electric field gradients on a coarser k-mesh as a check (5 atoms, 1,152 k-points): 45 s on 4 vCPUs (Intel Xeon).", "r²SCAN single point (5 atoms, 525 k-points): 20 s on 4 vCPUs (Intel Xeon).", "Together these used 7.2 vCPU-minutes."]}}